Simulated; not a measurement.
{"formula": "K2PbP2O7", "space_group": "P-1", "property": "refractive index and optical absorption", "method": {"name": "r²SCAN with spin–orbit coupling, by independent particles, with the shift that would give HSE06's gap without the coupling, and without excitons, local fields or phonons", "program": "dft", "known_error": "In our tests it missed 15 measured gaps of compounds of Tl, Pb or Bi by 0.4 eV on average, mostly too low, and eight refractive indices were 4% too high."}, "notes": ["Each transition is smeared by 0.1 eV, which limits how well an onset is placed.", "The remaining notes are on the crystal's structure and ground state.", "The gap in r²SCAN is typically 20 to 30% too narrow, by our tests.", "With spin–orbit coupling a gap in r²SCAN is usually too narrow, so it needn't be nearer the real one than the gap without."], "structure": {"cell": {"a": 5.646, "b": 6.928, "c": 10.053, "alpha": 103.23, "beta": 98.32, "gamma": 105.92}, "sites": [["K", "2i", 0.112, 0.2655, 0.0047], ["K", "2i", 0.329, 0.5925, 0.7672], ["Pb", "2i", 0.139, 0.1442, 0.378], ["P", "2i", 0.2742, 0.6722, 0.3732], ["P", "2i", 0.4834, 0.8877, 0.176], ["O", "2i", 0.0565, 0.7601, 0.3529], ["O", "2i", 0.2015, 0.4477, 0.279], ["O", "2i", 0.2461, 0.9851, 0.817], ["O", "2i", 0.3086, 0.0239, 0.1844], ["O", "2i", 0.3771, 0.6915, 0.0541], ["O", "2i", 0.3857, 0.6955, 0.5244], ["O", "2i", 0.4962, 0.1868, 0.6802]], "relaxed_in": "r²SCAN", "starting_structure": "a guess, made by putting other elements into another crystal's structure, and relaxing or resizing it with learned potentials"}, "values": {"refractive_index_at_long_wavelengths": 1.72, "electronic_permittivity": 2.95, "refractive_index_at_589_nm": 1.74, "refractive_index_at_589_nm_by_polarisation": {"at 10° from c": 1.72, "at 20° from a": 1.75, "at 33° from b": 1.76}, "birefringence_at_long_wavelengths": 0.031, "birefringence_at_589_nm": 0.034, "abbe_number": 40, "onset_of_direct_absorption_at_1_per_μm_eV": 5.28, "onset_above_band_gap_eV": 0.0, "onset_of_direct_absorption_at_10_per_μm_eV": 5.39, "direct_absorption_at_589_nm_per_μm": 0, "efficiency_of_an_ideal_solar_cell_0.5_μm_thick_by_direct_absorption_percent": 0.0}, "ground_state": {"method": "r²SCAN", "program": "dft", "energy_above_hull_meV_per_atom": 0, "magnetic_order": "none"}, "notes_on_the_results": {"notes": ["Every transition is moved up by 0.85 eV, which without the coupling would make the least direct gap 5.75 eV, as in HSE06. The coupling narrows r²SCAN's least direct gap by 0.46 eV, to 4.43 eV, which the shift makes 5.28 eV. The band gap is taken as 5.28 eV too, since the change in r²SCAN's would leave the one in HSE06 at 5.29 eV, above that direct gap.", "The polarisations' onsets lie close together: their spread, from where one reaches 1 per μm to where all do, is 0.04 eV.", "Up to 12 eV, the mean ε₂, smoothed by 0.1 eV, has peaks of 2.2 at 5.6 eV, 2.5 at 7.7 eV and 1.9 at 8.9 eV.", "Without the coupling, by the same functional and shift, absorption would reach 1 per μm at 5.75 eV, which is 0.02 eV above its band gap of 5.73 eV; the spread between polarisations would be 0.15 eV; the index at 589 nm would be 1.73; the Abbe number would be 45.1; a film's efficiency would be 0.0%."]}, "run_times": {"this_property": ["r²SCAN single point (24 atoms, 36 k-points): 10 s on 16 vCPUs (Intel Xeon).", "HSE06 single point with band energies (24 atoms, 18 k-points, bands at 8 k-points): 26 s on 16 vCPUs (Intel Xeon).", "r²SCAN+SOC single point with band energies (24 atoms, 36 k-points, with a search for the band edges over many further k-points): 27 s on 16 vCPUs (Intel Xeon).", "r²SCAN+SOC single point with independent-particle optics (24 atoms, 48 k-points, 384-point k-mesh for the optics, 320 bands): 18 min on 16 vCPUs (Intel Xeon).", "r²SCAN single point with independent-particle optics, 2 runs (24 atoms, 160 bands): 53 s (60 k-points, k·p interpolation between the k-points) and 60 s (48 k-points, 384-point k-mesh for the optics) on 16 vCPUs (Intel Xeon).", "Together these used 5.5 vCPU-hours."]}}